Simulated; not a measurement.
{"formula": "K2CdSb2", "space_group": "C2/m", "property": "plasma frequency and Fermi velocity", "method": {"name": "r²SCAN+rVV10", "program": "The DFT code and BoltzTraP2 26.3.1", "known_error": "In our tests on 28 metals, its plasma frequencies missed the measured ones by 13% in the median and were mostly too high, most of all in the magnets Fe and FeSn, at 1.7 and 2.6 times the measured."}, "notes": ["BoltzTraP2 interpolated the bands from 3749 irreducible k-points. The sums over the Fermi surface are at 300 K, without spin–orbit coupling. The plasma frequency is Drude's, unscreened. All electrons are taken to have one mean free path λ, which isn't calculated. Correlations that make electrons heavier are left out."], "caution": "Some of these results are doubtful; see the notes after them.", "structure": {"cell": {"a": 12.094, "b": 5.228, "c": 12.021, "beta": 120.07}, "sites": [["K", "4i", 0.0113, 0, 0.1869], ["K", "4i", 0.1835, 0, 0.602], ["Cd", "4i", 0.2878, 0, 0.1475], ["Sb", "4i", 0.3614, 0, 0.9473], ["Sb", "4i", 0.484, 0, 0.6111]], "relaxed_in": "r²SCAN+rVV10", "starting_structure": "a calculated one from the Alexandria database"}, "values": {"plasma_frequency_eV": 0.48, "rms_fermi_velocity_1e5_m_per_s": 2.66, "resistivity_times_mean_free_path_1e-16_ohm_m2": 600, "lowest_plasma_frequency_eV": 0.25, "highest_plasma_frequency_eV": 0.65, "resistivity_times_mean_free_path_along_best_axis_1e-16_ohm_m2": 336, "resistivity_times_mean_free_path_along_worst_axis_1e-16_ohm_m2": null}, "ground_state": {"method": "r²SCAN+rVV10", "program": "dft", "energy_above_hull_meV_per_atom": 45, "magnetic_order": "none"}, "notes_on_the_results": {"notes": ["The plasma frequency is 0.65 eV along b, 0.44 at 8° from [101] and 0.25 at 8° from [10−1], with a root mean square of 0.48. On their own k-mesh, these sums have 0.040 states per eV and atom at the Fermi level.", "The resistivity times λ is 336 × 10⁻¹⁶ Ω m² along b, 676 at 9° from [101] and 1900 at 10° from [10−1], with a harmonic mean of 600. A product of over 999 isn't given as a value, since it is only rough, and the k-mesh's noise can make it far too low.", "In this method it has few carriers, whose number rests on a slight overlap of the bands, so these figures are only rough.", "The remaining notes are on the crystal's structure and ground state.", "The ground state's bands, in r²SCAN+rVV10, touch or overlap only slightly, and that functional can close a real gap."]}, "run_times": {"this_property": ["r²SCAN+rVV10 single point with band energies, 10 runs (10 atoms, 160 k-points): from 13 s (bands at 85 k-points) to 85 s (bands at 1,875 k-points) on 16 vCPUs, summing to 7.0 min.", "BoltzTraP2, band interpolation and Boltzmann transport, 4 runs (10 atoms, 4 bands): from 3 s (85 irreducible k-points) to 12 s (1,412 irreducible k-points) on 4 vCPUs (AMD EPYC), summing to 22 s.", "BoltzTraP2, band interpolation and Boltzmann transport (10 atoms, 4 bands, 3,749 irreducible k-points): 20 s on 32 vCPUs (AMD EPYC).", "Together these used 2.1 vCPU-hours."]}}